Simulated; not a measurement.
{"formula": "Y6SiS4", "space_group": "Cmcm", "property": "orbital make-up of the electronic states", "method": {"name": "r²SCAN, with Löwdin's projections of the states", "program": "our DFT code", "known_error": "In our tests on 61 crystals, our DFT code and VASP agreed within 0.05 eV on a centre and 1 point on a share nine times in ten, but another choice of orbitals often changes a share by 10 to 60% of itself, and typically moves a centre by 0.1 eV, or by 0.3 for an early metal's d and 0.7 for a metal's p."}, "notes": ["Our DFT code projects the states on free atoms' orbitals, made orthogonal by Löwdin's method, and our own script averages over energy, so counts and shares are approximate.", "A shell's centre is the mean energy of the middle 80% of its filled states, over all its element's atoms, and its marks are the means around their 10% and 90% points. Its count includes its share of the bonds, so a formally empty shell has one too.", "Energies are from the Fermi level, and states are counted down to −17 eV. A shell may have gaps between its marks, so its centre is a mean and needn't be a level. Weight in a distant band can pull a mark far out, and the centre too.", "Densities of states are of both spins, and are converged to about 5%, except beside narrow peaks and in dips. Those at the Fermi level are averaged over about 0.1 eV, so beside a steep edge they take in its tail.", "The rest of the states lies in shells that aren't named, such as most elements' outer s, or in no orbital, as between the atoms. Most metals' empty p shells aren't projected on, so their neighbours' counts and shares take in part of that weight.", "The d shell of Y is wide enough to take in part of the neighbours' states, so its weight in the filled states and at the Fermi level can be too high."], "caution": "The crystal's structure or ground state is in some doubt; see the notes after the results.", "structure": {"cell": {"a": 3.95, "b": 12.775, "c": 19.765}, "sites": [["Y", "4a", 0, 0, 0], ["Y", "4c", 0, 0.1698, 0.25], ["Y", "8f", 0, 0.2712, 0.5902], ["Y", "8f", 0, 0.4488, 0.1654], ["Si", "4c", 0, 0.8323, 0.25], ["S", "8f", 0, 0.0886, 0.1241], ["S", "8f", 0, 0.3606, 0.0387]], "relaxed_in": "r²SCAN", "starting_structure": "a calculated one from the Alexandria database"}, "values": {"filled_shells": {"Y 4d": {"electrons_per_atom": 2.1, "centre_eV": null, "lower_mark_eV": null, "upper_mark_eV": -0.3}, "Si 3p": {"electrons_per_atom": 3.2, "centre_eV": -2.23, "lower_mark_eV": -2.9, "upper_mark_eV": -1.1}, "S 3p": {"electrons_per_atom": 4.6, "centre_eV": -5.34, "lower_mark_eV": -6.4, "upper_mark_eV": -4.5}}, "states_at_the_fermi_level_per_eV_per_atom": 0.56, "mean_states_per_eV_per_atom_in_ranges_from_the_fermi_level": {"−1.5 to 0 eV": 0.39, "−0.3 to 0 eV": 0.57, "0 to 0.3 eV": 0.56, "0 to 1.5 eV": 0.52}, "shares_at_the_fermi_level_percent": {"Y 4d": 83, "S 3p": 5, "Si 3p": 2, "the rest": 10}, "states_at_the_fermi_level_per_eV_per_atom_of_its_element": {"Y 4d": 0.85, "Si 3p": 0.12, "S 3p": 0.076}}, "ground_state": {"method": "r²SCAN", "program": "our DFT code", "energy_above_hull_meV_per_atom": 27, "magnetic_order": "ferromagnetic", "kind_of_order_is_decided_in_this_method": false}, "notes_on_the_results": {"notes": ["Part of Y 4d lies far down, among the s bands, which pull its lower mark down to −9.4 eV, and can pull its centre too, which comes out at −3.09 eV, so neither is given as a value.", "Within 1.5 eV of the Fermi level the density of states, per eV and atom and averaged over about 0.1 eV, is highest (0.67) at the upper end of that range. Within 1.5 eV of the Fermi level it is lowest (0.18) at the lower end of that range.", "The remaining notes are on the crystal's structure and ground state.", "DFT often gives a metal weak moments that the real one lacks, so this one's may not be real."]}, "run_times": {"this_property": ["Our DFT code, r²SCAN single point with density of states (22 atoms, 300 k-points, 1,156-point k-mesh for the density of states, spin-polarised): 7.5 min on 16 vCPUs (AMD EPYC)."]}}